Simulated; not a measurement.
{"formula": "Ni6IrZn5", "space_group": "Immm", "property": "relaxed structure and formation energy", "method": {"name": "r²SCAN", "program": "dft", "known_error": "On alloys and other crystals with few anions or none in our tests, it missed measured formation enthalpies by 0.05 eV per atom and volumes by 1.5% on average. Its competing phases and elements may have used any of our builds. Put on one zero, their energies agreed within 0.13 meV per atom in nine of ten, but about one magnetic run in fifty ended in another state."}, "notes": ["A learned potential took the relaxation's first steps, and DFT finished it. No distortion of lower symmetry was looked for, except any that an order of spins or orbitals brings, so the crystal may be unstable against one.", "The values with spin–orbit coupling rest on a further run, with no atom moved. All the others leave it out.", "The hull is built from a list of measured and predicted phases of these elements, in the same method. Most of those were relaxed by a learned potential and then loosely by DFT, which in a few left the potential's cell as it was.", "In our tests the cohesive energies of 22 transition metals missed by 0.4 eV per atom on average, and a compound carries its elements' errors in proportion.", "The states at the Fermi level are averaged over about 0.1 eV.", "A label such as Ni1 counts that element's sites, in the structure's order.", "The formation energy is relative to ferromagnetic fcc Ni, fcc Ir and hcp Zn.", "Our list of phases has no other structure of this formula, so none was compared."], "structure": {"cell": {"a": 3.757, "b": 6.767, "c": 11.102}, "sites": [["Ni", "4g", 0, 0.2583, 0], ["Ni", "8l", 0, 0.2429, 0.3329], ["Ir", "2b", 0, 0.5, 0.5], ["Zn", "2c", 0.5, 0.5, 0], ["Zn", "4i", 0, 0, 0.1624], ["Zn", "4j", 0.5, 0, 0.3306]], "relaxed_in": "r²SCAN", "before_relaxation": {"source": "a calculated one from the Alexandria database", "space_group": "Immm", "cell": {"a": 3.798, "b": 6.897, "c": 11.235}, "sites": [["Ni", "4g", 0, 0.2568, 0], ["Ni", "8l", 0, 0.2437, 0.333], ["Ir", "2b", 0, 0.5, 0.5], ["Zn", "2c", 0.5, 0.5, 0], ["Zn", "4i", 0, 0, 0.1624], ["Zn", "4j", 0.5, 0, 0.3309]]}}, "values": {"formation_energy_eV_per_atom": -0.175, "energy_above_hull_meV_per_atom": 40, "cohesive_energy_eV_per_atom": 3.71, "band_gap_eV": 0.0, "states_at_fermi_level_per_eV_per_atom": 0.63, "unenhanced_sommerfeld_coefficient_mJ_per_K2_per_mol_of_atoms": 1.49, "density_g_per_cm3": 10.25, "volume_Å3_per_atom": 11.76, "magnetic_order": "none", "formation_energy_with_spin_orbit_eV_per_atom": -0.18, "band_gap_with_spin_orbit_eV": 0.0, "states_at_fermi_level_with_spin_orbit_per_eV_per_atom": 0.59, "dimensions_of_bonding": 3, "is_polar": false, "nearest_neighbours_Å": {"Ni–Zn": 2.48, "Ni–Ir": 2.54}, "neighbours": {"Ni1": "6 Zn (4 at 2.49 and 2 at 2.51 Å), 2 Ir at 2.57 Å and 4 Ni at 2.64 Å [cuboctahedron]", "Ni2": "7 Zn at 2.48 to 2.56 Å, 1 Ir at 2.54 Å and 4 Ni (2 at 2.63 and 2 at 2.64 Å) [cuboctahedron]", "Ir": "8 Ni (4 at 2.54 and 4 at 2.57 Å) and 4 Zn at 2.60 Å [cuboctahedron]", "Zn1": "8 Ni (4 at 2.48 and 4 at 2.49 Å) and 4 Zn at 2.66 Å [cuboctahedron]", "Zn2": "8 Ni (4 at 2.51 and 4 at 2.56 Å), 2 Ir at 2.60 Å and 2 Zn at 2.65 Å [cuboctahedron]", "Zn3": "8 Ni (2 at 2.49, 4 at 2.50 and 2 at 2.51 Å) and 4 Zn (2 at 2.65 and 2 at 2.66 Å) [cuboctahedron]"}, "shortest_distances_of_other_pairs_Å": {"Ir–Ir": 3.76}, "lowest_mixture_of_other_formulas": [{"formula": "NiZn", "space_group": "P4/mmm", "share_of_atoms": 0.833, "formation_energy_eV_per_atom": -0.254, "structure_is_from": "the Materials Project"}, {"formula": "NiIr", "space_group": "I4_1/amd", "share_of_atoms": 0.167, "formation_energy_eV_per_atom": -0.021, "structure_is_from": "Alexandria"}], "energy_above_that_mixture_meV_per_atom": 40}, "notes_on_the_results": {"notes": ["No lower state came from starting with parallel or opposed spins."]}, "run_times": {"relaxation_and_ground_state": ["The learned potential PET-OMat, first guess at the structure, which DFT may not use (12 atoms): 14 s on 4 vCPUs (AMD EPYC).", "r²SCAN single point, 7 runs (12 atoms): from 14 s (240 k-points, light settings) to 28 s (240 k-points, spin-polarised, light settings) on 4 vCPUs (AMD EPYC), summing to 2.2 min.", "r²SCAN single point, 5 runs: from 11 s (12 atoms, 800 k-points) to 30 s (24 atoms, 180 k-points, spin-polarised, light settings) on 16 vCPUs (AMD EPYC), summing to 1.7 min.", "r²SCAN relaxation, 2 runs (12 atoms): 12 s (300 k-points, 6 steps) and 17 s (800 k-points, 5 steps) on 16 vCPUs (AMD EPYC).", "r²SCAN single point with band energies (12 atoms, 324 k-points, bands at 263 k-points): 15 s on 16 vCPUs (AMD EPYC).", "r²SCAN single point with density of states (12 atoms, 135 k-points, 1,080-point k-mesh for the density of states): 11 s on 16 vCPUs (AMD EPYC).", "r²SCAN+SOC single point with density of states (12 atoms, 135 k-points, 1,080-point k-mesh for the density of states): 34 s on 16 vCPUs (AMD EPYC).", "Together these used 61 vCPU-minutes."]}}